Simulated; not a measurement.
{"formula": "FeCo6Ga5", "space_group": "Cmmm", "property": "Bader charges", "method": {"name": "r²SCAN, with Bader's analysis of the density", "program": "our DFT code", "known_error": "In our tests on over 100 crystals, our DFT code's and VASP's mean charges of an element differed by 0.01 e in the median, and by about 0.3 e at most, in perchlorates, where our DFT code's match a calculation with all the electrons."}, "notes": ["A Bader charge is not an oxidation state: in a salt it's usually smaller, and in an alloy it also counts how the atoms share the space.", "Our own script averages the atoms' charges, and gives any maximum of the density on a bond between two like atoms of a non-metal or metalloid to those atoms.", "Electrons between the atoms, as in an electride, count as an atom's unless the density has a maximum there.", "The remaining notes are on the crystal's structure and ground state.", "r²SCAN puts the magnetic metals Cr, Fe and Co too low in energy beside many of their compounds, so one that has been made can seem unstable, most of all where that element is among its competing phases.", "r²SCAN can give a metal moments that are too large, or that the real one lacks, and can choose the wrong order."], "structure": {"cell": {"a": 4.075, "b": 12.253, "c": 5.594}, "sites": [["Fe", "2a", 0, 0, 0], ["Co", "4l", 0, 0.5, 0.2505], ["Co", "8n", 0, 0.1659, 0.2497], ["Ga", "2d", 0, 0, 0.5], ["Ga", "4i", 0, 0.3359, 0], ["Ga", "4j", 0, 0.3322, 0.5]], "relaxed_in": "r²SCAN", "starting_structure": "a calculated one from the Alexandria database"}, "values": {"mean_charges_e": {"Fe": 0.4, "Co": -0.31, "Ga": 0.29}, "mean_basin_volumes_Å3": {"Fe": 10.6, "Co": 11.9, "Ga": 11.5}}, "ground_state": {"method": "r²SCAN", "program": "our DFT code", "energy_above_hull_meV_per_atom": 20, "magnetic_order": "antiferromagnetic"}, "run_times": {"this_property": ["Our DFT code, r²SCAN single point with Bader charges (24 atoms, 288 k-points, spin-polarised): 68 s on 16 vCPUs (AMD EPYC)."]}}